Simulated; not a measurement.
{"formula": "Hf2In", "space_group": "I4/mmm", "property": "electric field gradients and quadrupole couplings", "method": {"name": "r²SCAN", "program": "dft", "known_error": "In our tests on 74 crystals, 83 quadrupole couplings of various elements lay typically 10% from the measured ones, and within 25% four times in five, though small ones can be far off."}, "notes": ["The gradients are for atoms at rest. Vzz is the tensor's principal value of largest size. A coupling is the size of eQVzz/h, for the isotope's tabulated quadrupole moment Q (Stone, IAEA, INDC(NDS)-0833, 2021).", "Spin–orbit coupling is left out, which can move the gradients at and beside Hf and In. In our tests it moved some heavy elements' by next to nothing, and Bi's in Bi₂Se₃ by over half."], "caution": "Some of these results are doubtful; see the notes after them.", "structure": {"cell": {"a": 3.091, "c": 13.8}, "sites": [["Hf", "4e", 0, 0, 0.329], ["In", "2a", 0, 0, 0]], "relaxed_in": "r²SCAN", "starting_structure": "a guess, made by putting other elements into another crystal's structure, and relaxing or resizing it with learned potentials"}, "values": {"sites": {"Hf": {"Vzz_1e21_V_per_m2": null}, "In": {"Vzz_1e21_V_per_m2": -12.6, "asymmetry": 0.0, "Vzz_axis": "along c", "isotope": "115In", "quadrupole_coupling_size_MHz": 236, "highest_NQR_line_MHz": 39.3}}}, "ground_state": {"method": "r²SCAN", "program": "dft", "energy_above_hull_meV_per_atom": 0, "magnetic_order": "none"}, "notes_on_the_results": {"notes": ["In 10²¹ V/m², Vzz comes out as +0.24 (asymmetry 0.00) at Hf. That isn't given as a value, since it changes much with the k-points.", "By Löwdin's projections, In's p orbital along the axis of Vzz holds 0.98 electrons, and the two across it 0.73 each on average. These counts move charge from anions to cations, so they compare only between sites with like neighbours, and to about 0.03 electron. In our tests such counts followed large changes of a gradient, but not always those of about 10%."]}, "run_times": {"this_property": ["r²SCAN single point with electric field gradients (3 atoms, 15,552 k-points): 17 s on 16 vCPUs (AMD EPYC).", "r²SCAN single point with electric field gradients (3 atoms, 6,561 k-points): 26 s on 4 vCPUs (AMD EPYC).", "r²SCAN single point (3 atoms, 3,087 k-points): 19 s on 4 vCPUs (AMD EPYC).", "Together these used 7.5 vCPU-minutes."]}}